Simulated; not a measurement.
{"material": "amorphous Ge₃₈Se₆₂", "nominal_atomic_percent": {"Ge": 38.0, "Se": 62.0}, "how_its_cells_were_made": "A learned potential (a NEP) cooled 6 melts of about 100 atoms (starting temperature 1200 K) at 0.7 K/ps, under 0.3 GPa, and another, PET-MAD, annealed them. VASP, in r²SCAN+rVV10 without spin, then relaxed each glass's atoms and volume at 0 K. The melts were cooled under a load, which was chosen to bring six trial glasses near their measured densities. So fast a quench leaves more disorder than a real glass has, and the composition may really crystallise or unmix.", "cell": "Number 6 of 6. One cell's values scatter about the glass's.", "atoms_in_the_cell": {"Ge": 38, "Se": 62}, "structure": {"method": "A learned potential's quench, last relaxed in r²SCAN+rVV10 by our DFT code.", "cubic_cell_side_angstrom": 14.116, "positions_angstrom": {"Ge": [[13.48, 10.35, 4.65], [5.55, 1.33, 9.01], [4.91, 11.18, 0.22], [7.78, 0.15, 7.28], [10.47, 2.54, 6.31], [6.87, 3.18, 11.93], [5.3, 13.51, 4.71], [8.37, 8.24, 8.91], [2.69, 2.79, 7.42], [13.97, 3.33, 6.2], [9.05, 6.44, 12.43], [1.11, 7.26, 10.95], [8.0, 13.91, 13.1], [1.38, 12.67, 2.4], [1.6, 2.26, 0.89], [6.8, 10.91, 6.42], [12.89, 10.72, 1.24], [7.76, 11.57, 1.52], [12.26, 12.66, 6.97], [5.7, 0.55, 13.95], [7.41, 7.1, 5.76], [13.0, 2.85, 3.94], [1.46, 8.61, 2.53], [6.32, 5.61, 2.31], [2.85, 5.27, 2.76], [9.53, 4.68, 3.62], [3.5, 8.91, 9.44], [11.66, 12.69, 12.42], [8.85, 8.01, 1.9], [12.43, 4.42, 11.24], [6.06, 8.09, 11.23], [1.37, 4.51, 13.79], [11.85, 11.98, 9.41], [13.17, 1.65, 12.67], [0.98, 9.43, 7.54], [1.7, 9.07, 0.16], [3.42, 1.63, 2.52], [11.65, 8.89, 7.57]], "Se": [[4.41, 5.02, 0.98], [2.98, 3.36, 4.13], [11.95, 4.11, 7.26], [10.36, 7.1, 0.22], [0.73, 5.58, 1.81], [0.77, 11.25, 14.1], [6.89, 5.49, 12.73], [12.82, 12.3, 3.03], [8.77, 2.14, 12.79], [13.06, 8.58, 2.34], [13.89, 1.45, 2.23], [0.65, 1.31, 7.0], [9.95, 12.6, 10.8], [5.95, 1.59, 6.63], [8.56, 3.7, 5.54], [1.44, 4.95, 6.69], [9.76, 1.19, 8.1], [2.12, 10.62, 3.64], [12.59, 2.19, 10.42], [8.74, 13.68, 1.42], [6.6, 7.79, 1.38], [3.05, 7.38, 3.83], [7.1, 10.81, 13.46], [13.53, 12.81, 10.96], [3.17, 8.66, 7.1], [9.47, 7.08, 4.03], [9.39, 10.21, 2.6], [3.39, 6.74, 10.54], [5.78, 5.59, 4.59], [5.57, 11.37, 2.52], [6.53, 3.41, 9.58], [5.19, 10.28, 10.14], [1.22, 0.81, 13.1], [10.14, 4.98, 10.9], [11.24, 10.69, 13.65], [2.85, 14.06, 4.18], [0.18, 7.62, 13.07], [3.92, 9.13, 13.53], [6.48, 6.91, 8.94], [0.55, 11.68, 6.87], [1.19, 9.58, 9.99], [4.7, 11.97, 6.57], [2.45, 2.94, 9.88], [6.33, 9.14, 4.98], [14.03, 5.56, 9.83], [5.72, 1.36, 2.12], [11.13, 10.61, 5.99], [11.37, 1.21, 4.58], [10.11, 7.11, 7.74], [11.97, 9.59, 9.78], [11.62, 0.37, 13.94], [11.8, 4.7, 3.0], [3.33, 0.79, 9.65], [6.88, 13.51, 9.36], [13.6, 7.79, 6.73], [4.78, 2.35, 12.64], [8.33, 10.52, 8.26], [8.18, 4.24, 1.73], [12.94, 3.96, 13.57], [3.84, 13.1, 13.53], [8.71, 8.62, 11.3], [8.28, 12.68, 5.56]]}}, "density": {"method": "The volume that VASP's r²SCAN+rVV10 gave after the learned potential's quench.", "known_error": "It was about 4% under the measured density in 32 chalcogenide glasses and films.", "g_per_cm3": 4.52}, "thermal_conductivity": {"method": "Calculated by the harmonic theory of Allen and Feldman, in r²SCAN+rVV10 without spin, by our plane-wave PAW DFT code. That relaxed the cell's atoms again at its volume, to 0.003 eV/Å, and found its force constants by perturbation theory, at 300 eV and Γ. They were interpolated to 4×4×4 wavevectors, with the long-ranged forces of the Born charges. A mode's diffusivity sums its couplings to the others by the heat flux, and we gave that sum's delta function a Gaussian's standard deviation of 0.41 meV, which is four spacings of the lower half of the modes. The modes have Bose–Einstein statistics, and the structure is frozen at every temperature. Anharmonicity, the long free paths of sound waves, any electrons' heat and a film's interfaces are left out.", "known_error": "It usually reads low, and it failed its check on changes. For about 35 chalcogenide glasses and films at room temperature, it gave a median of about 0.75 of the measured value, and 0.6 to 1.15 for eight in ten. Most bulk selenides read about 0.7, as did Ge₂Sb₂Te₅, the best-measured film, while one laboratory's films and two Te-rich glasses mostly read high. It followed the changes among bulk Ge–Ga–Se glasses, but among like tellurides it did worse than assuming none. Other temperatures are unchecked, and many such glasses soften or crystallise below 600 K.", "at_300_k_w_per_m_k": 0.178, "along_x_y_and_z_at_300_k_w_per_m_k": [0.188, 0.178, 0.169], "by_temperature_w_per_m_k": {"100 K": 0.157, "150 K": 0.169, "200 K": 0.174, "250 K": 0.177, "300 K": 0.178, "400 K": 0.18, "500 K": 0.181, "600 K": 0.181}}, "dielectric_response": {"method": "Perturbation theory in r²SCAN+rVV10 by our DFT code, on one shifted k-point, with the ions' part from the harmonic modes at Γ. One soft mode can dominate that part in a cell.", "known_error": "These weren't checked against measurements, and defect levels in a quenched cell's gap can inflate them. In 99 chalcogenide cells the electronic constant was a median 6% above that of a method in VASP, and the static one 9%. In this cell, the program warned that the k-points may be too few for this response.", "electronic_dielectric_constant": 8.0, "static_dielectric_constant": 12.6, "mean_born_charges_e": {"Ge": 2.34, "Se": -1.44}}, "run_times": ["r²SCAN+rVV10 relaxation, perturbation theory with a field and Allen–Feldman sums in our DFT code (100 atoms): 849 s on 16 vCPUs (AMD EPYC)."]}